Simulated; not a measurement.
{"formula": "Ag6Au5Sb", "space_group": "Immm", "property": "plasma frequency and Fermi velocity", "method": {"name": "r²SCAN", "program": "The DFT code and BoltzTraP2 26.3.1", "known_error": "In our tests on 28 metals, its plasma frequencies missed the measured ones by 13% in the median and were mostly too high, most of all in the magnets Fe and FeSn, at 1.7 and 2.6 times the measured."}, "notes": ["BoltzTraP2 interpolated the bands from 3194 irreducible k-points. The sums over the Fermi surface are at 300 K, without spin–orbit coupling. The plasma frequency is Drude's, unscreened. All electrons are taken to have one mean free path λ, which isn't calculated. Correlations that make electrons heavier are left out."], "values": {"plasma_frequency_eV": 5.91, "rms_fermi_velocity_1e5_m_per_s": 9.47, "resistivity_times_mean_free_path_1e-16_ohm_m2": 14.0, "lowest_plasma_frequency_eV": 5.05, "highest_plasma_frequency_eV": 6.74, "resistivity_times_mean_free_path_along_best_axis_1e-16_ohm_m2": 11.2, "resistivity_times_mean_free_path_along_worst_axis_1e-16_ohm_m2": 17.7}, "structure": {"cell": {"a": 4.148, "b": 8.415, "c": 12.383}, "sites": [["Ag", "4g", 0, 0.2413, 0], ["Ag", "8l", 0, 0.2543, 0.3309], ["Au", "2b", 0, 0.5, 0.5], ["Au", "4i", 0, 0, 0.1663], ["Au", "4j", 0.5, 0, 0.3302], ["Sb", "2c", 0.5, 0.5, 0]], "relaxed_in": "r²SCAN", "starting_structure": "a calculated one from the Alexandria database"}, "ground_state": {"method": "r²SCAN", "program": "dft", "energy_above_hull_meV_per_atom": 39, "magnetic_order": "none"}, "notes_on_the_results": {"notes": ["The plasma frequency is 6.74 eV along a, 5.83 along c and 5.05 along b, with a root mean square of 5.91. On their own k-mesh, these sums have 0.27 states per eV and atom at the Fermi level.", "The resistivity times λ is 11.2 × 10⁻¹⁶ Ω m² along a, 14.4 along c and 17.7 along b, with a harmonic mean of 14.0."]}, "run_times": {"this_property": ["r²SCAN single point with band energies, 14 runs (12 atoms, 288 k-points): from 10 s (bands at 76 k-points) to 46 s (bands at 639 k-points) on 16 vCPUs, summing to 7.7 min.", "BoltzTraP2, band interpolation and Boltzmann transport, 4 runs (12 atoms, 5 bands): from 9 s (188 irreducible k-points) to 15 s (1,151 irreducible k-points) on 4 vCPUs (AMD EPYC), summing to 46 s.", "BoltzTraP2, band interpolation and Boltzmann transport (12 atoms, 5 bands, 3,194 irreducible k-points): 34 s on 32 vCPUs (AMD EPYC).", "Together these used 2.4 vCPU-hours."]}}